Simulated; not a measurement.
{"formula": "CsGaHP3O10", "space_group": "P2/c", "property": "elastic stiffness", "method": {"name": "r²SCAN, from the stresses under strains of about 1% with the atoms relaxed, at 0 K", "program": "dft", "known_error": "In our tests of r²SCAN on semiconductors and insulators without moments, the bulk modulus was typically 6% from the measured one (167 crystals), and the shear modulus 4%, mostly too high (57)."}, "notes": ["The constants are the independent ones, in Voigt's notation, with x along a and y in the plane of a and b.", "The first three moduli are a polycrystal's, as Hill's means of Reuss's and Voigt's bounds, and they give the sound speeds and the Debye temperature. The hydrostatic bulk modulus is a single crystal's, in the limit of zero pressure. The minimum conductivity is Cahill's estimate of what vibrations alone would carry in the same solid fully disordered, at high temperature, and isn't the crystal's.", "An elastically stable crystal can still have unstable vibrations.", "The remaining notes are on the crystal's structure and ground state.", "The gap in r²SCAN is typically 20 to 30% too narrow, by our tests."], "caution": "Some of these results are doubtful; see the notes after them.", "values": {"bulk_modulus_GPa": 47.6, "shear_modulus_GPa": 24.2, "young_modulus_GPa": 62.1, "poisson_ratio": 0.28, "elastically_stable": true, "elastic_constants_GPa": {"C11": 103, "C12": 15.1, "C13": 13.7, "C22": 99.8, "C23": 32.9, "C33": 110, "C44": 34.4, "C55": 26.1, "C66": 8.5, "C15": -6.0, "C25": 1.0, "C35": -13.0, "C46": -8.1}, "density_g_per_cm3": 3.27, "hydrostatic_bulk_modulus_GPa": 46.8, "bulk_modulus_bounds_GPa": [46.8, 48.5], "shear_modulus_bounds_GPa": [17.8, 30.6], "universal_anisotropy_index": 3.6, "bulk_over_shear_modulus": 1.97, "young_moduli_along_x_y_z_GPa": [99.2, 87.6, 92.0], "linear_compressibilities_along_x_y_z_per_TPa": [8.12, 6.53, 6.71], "longitudinal_sound_speed_km_per_s": 4.94, "transverse_sound_speed_km_per_s": 2.72, "mean_sound_speed_km_per_s": 3.03, "debye_temperature_K": 370, "minimum_lattice_thermal_conductivity_W_per_m_K": 0.97}, "measured": ["Measured on CsGaHP3O10 (orthorhombic): density 3.302 g/cm³ (calculated from X-ray cell)."], "structure": {"cell": {"a": 8.82, "b": 4.989, "c": 11.838, "beta": 117.06}, "sites": [["Cs", "2e", 0, 0.4893, 0.25], ["Ga", "2b", 0.5, 0.5, 0], ["H", "2a", 0, 0, 0], ["P", "2f", 0.5, 0.2609, 0.25], ["P", "4g", 0.2771, 0.0003, 0.0058], ["O", "4g", 0.0868, 0.0569, 0.9506], ["O", "4g", 0.3081, 0.2948, 0.496], ["O", "4g", 0.3552, 0.185, 0.9455], ["O", "4g", 0.3563, 0.0659, 0.1559], ["O", "4g", 0.4226, 0.4146, 0.3195]], "relaxed_in": "r²SCAN", "starting_structure": "a measured one from the Crystallography Open Database"}, "ground_state": {"method": "r²SCAN", "program": "dft", "energy_above_hull_meV_per_atom": 0, "magnetic_order": "none"}, "notes_on_the_results": {"notes": ["The crystal is so anisotropic that its polycrystal's shear modulus, and what follows from that, is only a rough guide."]}, "run_times": {"this_property": ["r²SCAN relaxation in a fixed cell for the elastic constants, 9 runs (32 atoms, 48 k-points): from 16 s (6 steps) to 64 s (8 steps) on 16 vCPUs, summing to 5.1 min."]}}